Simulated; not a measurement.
{"material": "AlN with Hf on 12.5% of the cation sites and compensating vacancies on 4.17% of the cation sites, stress-free", "wanted": "its permittivity, stiffness and piezoelectric constants", "series": ["AlN with 3n Hf on cation sites and n cation vacancies, in a cell of 48 formula units, stress-free: the number n changes", "Wurtzites with 6 Hf on cation sites and 2 cation vacancies, in a cell of 48 formula units, stress-free: the host changes", "AlN with 6 X on cation sites and 2 cation vacancies, in a cell of 48 formula units, stress-free: the element X changes"], "method": "Plane-wave PAW DFT in our DFT code, at 0 K, in a neutral periodic cell of 48 formula units, Al40Hf6N48, with a smooth cutoff centred at 570 eV (510 in HSE06). Structures were searched with the learned potential PET-MAD, and relaxed on the forces of r²SCAN+rVV10. The cations are in one fixed quasi-random arrangement. Vacancies and guest anions are on the lowest sites that a search of the stress-free phase found. The cell's a and c are relaxed, and it keeps its hexagonal shape. Values in r²SCAN, PBEsol, LDA and HSE06 are each relaxed again in that functional, on its own lattice. Gaps are between the last filled and the first empty level on four k-points that include Γ, after a search for lower electronic states. Optical permittivities and Born charges are by perturbation theory, on k-points that our DFT code refines. The ions' harmonic response, the stiffness and the Berry phases are by finite differences on the k-point (¼, ¼, ¼), and in HSE06 on those four points.", "definitions": "Permittivities are relative and at fixed strain, stiffnesses are at fixed field, and piezoelectric constants are the proper ones. All are those of one domain, with no part from moving walls, hopping defects or a change of phase. Axis 3 is c, from a cation to the anion that it bonds along c, and the tensors are averaged about it. d33f = e33/C33 and e31f = e31 − e33·C13/C33 are a clamped film's, kt² = e33²/(e33² + ε₀·ε33·C33), and the sound speed is the longitudinal one at open circuit. The effective polar frequency is that at which one vibration with all the Born charges' strength would give the ions' part of the permittivity. The shifts are means along axis 3, for a field or a strain along it, and linearity is tested only there. Coordinations are Hoppe's effective ones.", "known_errors": ["Mean errors of r²SCAN+rVV10 against measurements at room temperature, with marks that were set beforehand: undoped wurtzites' stiffness, 5% on 15 values (mark 10%); undoped wurtzites' piezoelectric constants, 17% on 6 values (mark 20%); undoped wurtzites' static permittivity, 8% on 5 values (mark 15%); AlScN's stiffness, 5% on 14 values (mark 10%) and 8% on 6 changes with doping (mark 50%); AlScN's piezoelectric constants e, 10% on 11 values (mark 20%) and 22% on 2 changes with doping (mark 50%); AlScN's piezoelectric constants d, 13% on 7 values (mark 30%); d33 in wurtzite alloys other than AlScN, 57% on 4 values (mark 30%), which misses; their gain in d33, 37% on 6 changes with doping (mark 50%); AlN alloys' coupling, 36% on 7 values (mark 30%) and 65% on 2 changes with doping (mark 50%), which misses; AlN alloys' sound speed, 6% on 5 values (mark 7%) and 20% on 3 changes with doping (mark 50%); AlN alloys' static permittivity, 19% on 8 values (mark 20%); wurtzites' optical permittivity, 12% on 11 values (mark 10%) and 37% on 5 changes with doping (mark 50%), which misses.", "For AlN and its alloys alone, the sizes were off by these amounts: static permittivity −35 to +15% (9 values); constants e −13 to +24% (14 values); constants d −22 to +28% (9 values); coupling −4 to +94% (7 values); stiffness −16 to +14% (19 values); optical permittivity −6 to −3% (3 values).", "Most alloys' measured values are films' or resonators', and laboratories differ by up to about half, so that error may not all be the method's. Strained films, GaN's piezoelectric constants and hosts other than AlN, GaN and ZnO weren't checked against measurements.", "Against denser k-meshes, in three alloys, the semilocal permittivities, stiffnesses and e33 moved by 0.2% at most, and the shears' e by under 2%.", "In 8 polar cells VASP, along our DFT code's patterns of shifts, differed on average by 12.6% in the ions' part of ε33, 1.2% in e33 and 0.3% in C33.", "In 12 nitride alloys, the standard deviation between two or three quasi-random arrangements was 0 to 8% in e33, 1 to 12% in d33f and 0 to 5% in ε33."], "phases": {"wurtzite": {"static_permittivity_33": {"r²SCAN+rVV10": 12.9, "r²SCAN": 12.77, "PBEsol": 14.0, "LDA": 13.86, "HSE06": 12.88}, "static_permittivity_11": {"r²SCAN+rVV10": 8.51, "r²SCAN": 8.53, "PBEsol": 9.05, "LDA": 8.87, "HSE06": 8.44}, "optical_permittivity_33": {"r²SCAN+rVV10": 4.8, "r²SCAN": 4.78, "PBEsol": 5.26, "LDA": 5.18, "HSE06": 4.66}, "optical_permittivity_11": {"r²SCAN+rVV10": 4.59, "r²SCAN": 4.57, "PBEsol": 4.98, "LDA": 4.92, "HSE06": 4.46}, "e33_C_per_m2": {"r²SCAN+rVV10": 2.42, "r²SCAN": 2.3, "PBEsol": 2.58, "LDA": 2.69, "HSE06": 2.45}, "e31_C_per_m2": {"r²SCAN+rVV10": -0.59, "r²SCAN": -0.56, "PBEsol": -0.62, "LDA": -0.64, "HSE06": -0.58}, "e15_C_per_m2": {"r²SCAN+rVV10": -0.25, "r²SCAN": -0.23, "PBEsol": -0.26, "LDA": -0.28, "HSE06": -0.25}, "d33_pm_per_V": {"r²SCAN+rVV10": 12.9, "r²SCAN": 12.1, "PBEsol": 16.1, "LDA": 16.1, "HSE06": 13.4}, "d31_pm_per_V": {"r²SCAN+rVV10": -4.3, "r²SCAN": -4.0, "PBEsol": -5.4, "LDA": -5.4, "HSE06": -4.4}, "d15_pm_per_V": {"r²SCAN+rVV10": -2.3, "r²SCAN": -2.2, "PBEsol": -2.6, "LDA": -2.7, "HSE06": -2.3}, "d33f_pm_per_V": {"r²SCAN+rVV10": 9.2, "r²SCAN": 8.69, "PBEsol": 10.97, "LDA": 10.93, "HSE06": 9.52}, "e31f_C_per_m2": {"r²SCAN+rVV10": -1.65, "r²SCAN": -1.54, "PBEsol": -1.85, "LDA": -1.94, "HSE06": -1.67}, "thickness_coupling_kt2_percent": {"r²SCAN+rVV10": 16.3, "r²SCAN": 15.0, "PBEsol": 18.6, "LDA": 19.3, "HSE06": 17.0}, "C33_GPa": {"r²SCAN+rVV10": 263, "r²SCAN": 264, "PBEsol": 235, "LDA": 246, "HSE06": 257}, "C11_GPa": {"r²SCAN+rVV10": 341, "r²SCAN": 339, "PBEsol": 316, "LDA": 331, "HSE06": 340}, "C12_GPa": {"r²SCAN+rVV10": 142, "r²SCAN": 138, "PBEsol": 137, "LDA": 145, "HSE06": 141}, "C13_GPa": {"r²SCAN+rVV10": 115, "r²SCAN": 112, "PBEsol": 112, "LDA": 119, "HSE06": 115}, "C44_GPa": {"r²SCAN+rVV10": 108, "r²SCAN": 108, "PBEsol": 99, "LDA": 103, "HSE06": 109}, "sound_speed_along_c_km_per_s": {"r²SCAN+rVV10": 8.35, "r²SCAN": 8.33, "PBEsol": 8.03, "LDA": 8.16, "HSE06": 8.3}, "gap_eV": {"r²SCAN+rVV10": 3.17, "r²SCAN": 3.2, "PBEsol": 2.72, "LDA": 2.67, "HSE06": 4.03}, "lattice_constants_A": {"r²SCAN+rVV10": [3.18, 4.955], "r²SCAN": [3.183, 4.968], "PBEsol": [3.189, 4.953], "LDA": [3.165, 4.91], "HSE06": [3.183, 4.952]}, "what_explains_them_in_r²SCAN+rVV10": {"c_over_a": 1.558, "mean_u": 0.3941, "least_and_most_buckling_of_a_column_A": [0.06, 0.61], "volume_per_cation_site_A3": 21.69, "density_g_per_cm3": 4.502, "by_element": {"Al": {"coordination": 4.0, "bond_A": 1.895, "bader_charge_e": 2.5, "born_charge_11_33_e": [2.59, 2.76], "shift_against_N_pm_per_MV_per_cm": 0.27, "shift_against_N_pm_per_percent_of_strain": 1.08}, "Hf": {"coordination": 4.1, "bond_A": 2.053, "bader_charge_e": 2.35, "born_charge_11_33_e": [3.55, 4.13], "shift_against_N_pm_per_MV_per_cm": 0.65, "shift_against_N_pm_per_percent_of_strain": 2.65}, "N": {"coordination": 3.7, "bond_A": 1.907, "bader_charge_e": -2.38, "born_charge_11_33_e": [-2.61, -2.81]}}, "largest_shear_stress_that_the_held_shape_leaves_GPa": 1.0, "vacancies'_and_guest_anions'_sites": [{"what": "cation vacancy", "bonded_sites": ["N", "N", "N", "N"], "nearest_dopant_A": 3.1, "nearest_vacancy_A": 4.4}, {"what": "cation vacancy", "bonded_sites": ["N", "N", "N", "N"], "nearest_dopant_A": 3.1, "nearest_vacancy_A": 4.4}], "effective_polar_frequency_11_33_per_cm": [643, 480], "ions'_part_of_the_permittivity_33": {"linear": 8.1, "between fields of ±1 MV/cm": 8.11}, "with_the_ions_clamped": {"e33_C_per_m2": -0.4, "C33_GPa": 429}, "ions'_part_of_e33_C_per_m2": {"linear": 2.82, "between strains of ±0.5%": 2.81}}}}, "changes": {"from": "AlN, stress-free", "the wurtzite phase's static permittivity along c": {"r²SCAN+rVV10": 3.75, "r²SCAN": 3.6, "PBEsol": 4.21, "LDA": 4.33, "HSE06": 3.73, "methods_agree_on_the_sign": "yes"}, "the wurtzite phase's e33, in C/m²": {"r²SCAN+rVV10": 0.91, "r²SCAN": 0.84, "PBEsol": 0.99, "LDA": 1.05, "HSE06": 0.92, "methods_agree_on_the_sign": "yes"}, "the wurtzite phase's d33 with its plane clamped, in pm/V": {"r²SCAN+rVV10": 5.28, "r²SCAN": 4.88, "PBEsol": 6.49, "LDA": 6.5, "HSE06": 5.5, "methods_agree_on_the_sign": "yes"}, "the wurtzite phase's thickness coupling kt², in %": {"r²SCAN+rVV10": 9.5, "r²SCAN": 8.6, "PBEsol": 11.0, "LDA": 11.4, "HSE06": 9.9, "methods_agree_on_the_sign": "yes"}, "the wurtzite phase's C33, in GPa": {"r²SCAN+rVV10": -121, "r²SCAN": -120, "PBEsol": -119, "LDA": -125, "HSE06": -124, "methods_agree_on_the_sign": "yes"}}, "r²SCAN+rVV10_structure_of_the_wurtzite_phase": {"cell_A": [[9.539, 0.0, 0.0], [0.0, 11.014, 0.0], [0.0, 0.0, 9.91]], "fractional_positions": {"Al": "0.9983 0.0007 0.0016; 0.1660 0.2495 0.0016; 0.0022 0.1625 0.2521; 0.1592 0.4151 0.2447; 0.9934 0.9992 0.5026; 0.1623 0.2504 0.5033; 0.9999 0.1663 0.7531; 0.1654 0.4131 0.7561; 0.0027 0.5026 0.9989; 0.1645 0.7497 0.0017; 0.0006 0.6694 0.2532; 0.1582 0.9174 0.2455; 0.0026 0.5008 0.5063; 0.1527 0.7520 0.4971; 0.9962 0.6680 0.7528; 0.1598 0.9207 0.7565; 0.3314 0.0028 0.0068; 0.5016 0.2484 0.0106; 0.3348 0.1729 0.2472; 0.5114 0.2416 0.4956; 0.3303 0.1614 0.7572; 0.3364 0.4998 0.0197; 0.4940 0.7543 0.9877; 0.3224 0.6812 0.2553; 0.4977 0.9226 0.2465; 0.5060 0.9208 0.7563; 0.6676 0.0007 0.0028; 0.8338 0.2442 0.9984; 0.6641 0.1572 0.2509; 0.6713 0.9968 0.5012; 0.8363 0.2458 0.5069; 0.6710 0.1590 0.7538; 0.8429 0.4157 0.7588; 0.6636 0.4999 0.9969; 0.8363 0.7531 0.0017; 0.8356 0.9188 0.2526; 0.6843 0.5027 0.5140; 0.8316 0.7493 0.5044; 0.6758 0.6742 0.7590; 0.8349 0.9170 0.7522", "Hf": "0.3330 0.9982 0.4912; 0.5050 0.4082 0.7278; 0.3466 0.4945 0.4447; 0.3345 0.6707 0.7251; 0.8262 0.4122 0.2481; 0.6563 0.6717 0.2497", "N": "0.9977 0.0014 0.1920; 0.1628 0.2502 0.1924; 0.0008 0.1636 0.4455; 0.1518 0.4091 0.4376; 0.9984 0.0031 0.6946; 0.1660 0.2479 0.6963; 0.0014 0.1657 0.9432; 0.1693 0.4169 0.9491; 0.0027 0.5063 0.1896; 0.1587 0.7547 0.1920; 0.9956 0.6637 0.4450; 0.1483 0.9126 0.4364; 0.0049 0.5004 0.6992; 0.1496 0.7613 0.6900; 0.9992 0.6675 0.9430; 0.1654 0.9172 0.9470; 0.3236 0.0026 0.2012; 0.5035 0.2280 0.1927; 0.3324 0.1819 0.4414; 0.5281 0.4078 0.4984; 0.3307 0.9958 0.7009; 0.5004 0.2245 0.6920; 0.3310 0.1674 0.9465; 0.4967 0.4154 0.9453; 0.3180 0.5116 0.2156; 0.4777 0.7620 0.1828; 0.3158 0.6740 0.4512; 0.5109 0.9331 0.4318; 0.3213 0.4895 0.6794; 0.5138 0.7572 0.7268; 0.3271 0.6626 0.9432; 0.4982 0.9250 0.9482; 0.6708 0.9933 0.1916; 0.8340 0.2338 0.1894; 0.6774 0.1628 0.4440; 0.8407 0.4117 0.4562; 0.6717 0.9979 0.6940; 0.8337 0.2503 0.6988; 0.6681 0.1658 0.9428; 0.8366 0.4138 0.9513; 0.6640 0.5027 0.1826; 0.8433 0.7567 0.1921; 0.6864 0.6546 0.4460; 0.8343 0.9142 0.4447; 0.6885 0.5095 0.7075; 0.8371 0.7533 0.6966; 0.6692 0.6697 0.9536; 0.8341 0.9179 0.9431"}}, "run_times": ["one phase's search with PET-MAD, and its r²SCAN+rVV10 relaxations in our DFT code (94 atoms): 642 s on 4 vCPUs (AMD EPYC).", "one phase's search with PET-MAD, and its r²SCAN+rVV10 relaxations in our DFT code (94 atoms): 756 s on 8 vCPUs (AMD EPYC).", "r²SCAN+rVV10 relaxations and responses to fields and strains, for 1 phase, in our DFT code (94 atoms): 1,085 s on 8 vCPUs (AMD EPYC).", "the phases relaxed again in r²SCAN, in our DFT code, with steps from PET-MAD (94 atoms): 45 s on 4 vCPUs (AMD EPYC).", "r²SCAN relaxations and responses to fields and strains, for 1 phase, in our DFT code (94 atoms): 587 s on 8 vCPUs (AMD EPYC).", "the phases relaxed again in PBEsol, in our DFT code, with steps from PET-MAD (94 atoms): 46 s on 4 vCPUs (AMD EPYC).", "PBEsol relaxations and responses to fields and strains, for 1 phase, in our DFT code (94 atoms): 436 s on 8 vCPUs (AMD EPYC).", "the phases relaxed again in LDA, in our DFT code, with steps from PET-MAD (94 atoms): 54 s on 4 vCPUs (AMD EPYC).", "LDA relaxations and responses to fields and strains, for 1 phase, in our DFT code (94 atoms): 357 s on 8 vCPUs (AMD EPYC).", "HSE06 relaxations and responses to fields and strains, for 1 phase, in our DFT code (94 atoms): 137 s on one H200."]}